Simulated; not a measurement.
{"formula": "YNi2Sn", "space_group": "Pmma", "property": "optical response and colour of a metal", "method": {"name": "r²SCAN", "program": "dft", "known_error": "In our tests on 21 metals, its reflectance near 633 nm missed the measured one by 4 percentage points in the median, but by 19 to 28 in copper, TiN and AuAl₂, and in an earlier test by 38 in VN."}, "notes": ["The spectrum is that of independent particles, without local fields or spin–orbit coupling. The free electrons' damping isn't calculated, but taken as 0.1 eV. The transitions between bands are smeared by 0.1 eV, and their lifetimes, which would smooth peaks and dips, are left out.", "A reflectance is a flat surface's at normal incidence, and the colour is that of its mirror reflection in daylight. They and ε are means over polarisations. The film is free-standing and has that mean ε, and the sunlight is AM1.5G. The sphere is far smaller than the wavelength, and a value for a range is a mean over photon energy.", "The lowest plasmon is taken as the first energy at which ε₁ rises through zero with an ε₂ under 2, or under 5 if that zero is sharp. The strongest peak of energy loss can lie far higher. Over 8 eV ε₁ often grazes zero, so the plasmon can be many eV wide, and another zero could have counted. Its energy hasn't been tested against measurement."], "caution": "The crystal's structure or ground state is in some doubt; see the notes after the results.", "values": {"unscreened_plasma_energy_of_free_electrons_eV": 3.9, "least_unscreened_plasma_energy_over_polarisations_eV": 3.25, "polarisation_of_plasmon_and_onset": "along b", "lowest_plasmon_eV": 14.05, "interband_onset_eV": null, "reflectance_percent": {"450 nm": 50, "550 nm": 54, "633 nm": 57, "650 nm": 56}, "permittivity_at_633_nm": {"ε1": -3.7, "ε2": 18}, "interband_ε2": {"0.5 eV": 78, "0.75 eV": 62, "1 eV": 46, "1.25 eV": 29, "1.5 eV": 21, "2 eV": 17, "3 eV": 11, "5 eV": 7.4}, "plasmonic_quality_−ε1/ε2_at_633_nm": 0.21, "colour_CIELAB": {"L*": 79, "a*": 0, "b*": 4, "C*": 4}, "sunlight_absorbed_by_an_opaque_piece_percent": 38, "daylight_through_a_10_nm_film_percent": 28, "width_of_hyperbolic_range_eV": 0.0, "absorption_of_a_small_sphere_in_water_um2_per_um3": {"400 to 700 nm": 20, "700 to 1350 nm": 5.3}, "mean_interband_ε2_from_800_to_2500_nm": 46}, "structure": {"cell": {"a": 5.146, "b": 4.03, "c": 6.888}, "sites": [["Y", "2e", 0.25, 0, 0.2698], ["Ni", "2b", 0, 0.5, 0], ["Ni", "2e", 0.25, 0, 0.8834], ["Sn", "2f", 0.25, 0.5, 0.6608]], "relaxed_in": "r²SCAN", "starting_structure": "a calculated one from the Alexandria database"}, "ground_state": {"method": "r²SCAN", "program": "dft", "energy_above_hull_meV_per_atom": 38, "magnetic_order": "none"}, "notes_on_the_results": {"notes": ["The free electrons' plasma energy is 3.90 eV (3.9 along a, 4.5 along b and 3.3 along c). The plasmon is given for light polarised along b, where the crystal conducts best. That polarisation's ε₁ first rises through zero at 6.48 eV, but with an ε₂ of 5.3 that is too damped to count as a plasmon. The lowest zero that is sharp, or has little loss, is the plasmon at 14.05 eV.", "For light polarised along b, the ε₂ of the transitions between bands is already over 1 at 0.3 eV, the lowest energy that is looked at, so no onset is given. A clear window, in which it stays under 1 just above the plasmon, is looked for only where the plasmon lies under 5 eV.", "At 633 nm, depending on the polarisation, it reflects 60% along a, 54% along b and 55% along c, a contrast of 5 points by the unrounded values.", "The absorption of a small sphere of it in water has no strong, clear peak between 0.5 and 5 eV, but rises to 68 μm² per μm³ by 5 eV. The sphere's plasmon needs ε₁ near −3.5 and a small ε₂.", "From 3.59 eV to 4.02 eV, ε₁ is negative for one polarisation and positive for another, and that is the widest of several such stretches. But to count as hyperbolic it has to be larger in size than ε₂ in both, and no such range is 0.05 eV wide. Within that stretch it comes nearest at 3.80 eV, where ε is 0.95 + 9.1i along a, −1.6 + 7.9i along b and −0.01 + 12i along c.", "The remaining notes are on the crystal's structure and ground state.", "Another structure of this formula, one built by analogy with a form of YPt₂Sn, in space group P6_3/mmc, lies 8 meV per atom below the crystal."]}, "run_times": {"this_property": ["r²SCAN single point with independent-particle optics (8 atoms, 420 k-points, 210-point k-mesh for the optics, 135 bands, k·p interpolation between the k-points): 1.8 min on 4 vCPUs (Intel Xeon)."]}}